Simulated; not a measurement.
{"formula": "Sr3Co(CN)3", "space_group": "P6_3/m", "property": "large polarons", "method": {"name": "r²SCAN, by Fröhlich's model and Feynman's solution of it, from the band masses, the Born charges and the vibrations at Γ", "program": "dft", "known_error": "In our tests on six simple semiconductors and halides, the electrons' coupling lay within 20% of the value that follows from measurements in five (listed by Devreese, arXiv:cond-mat/0004497) and was half of it in CuCl (whose measured phonon we took from memory), and holes, edges of d or f bands and compounds of Pb, Bi or Po weren't tested."}, "notes": ["Masses are in electron masses, at the polar phonons' energy from each band edge, and α is the Fröhlich coupling. The model leaves out short-range forces, which can trap a carrier whatever its α.", "The remaining notes are on the crystal's structure and ground state.", "The gap in r²SCAN is typically 20 to 30% too narrow, by our tests."], "caution": "Some of these results are doubtful; see the notes after them.", "values": {"electron_frohlich_coupling": 1.81, "electron_polaron_binding_meV": 76, "electron_polaron_mass_m_e": 1.3, "hole_frohlich_coupling": 3.9, "hole_polaron_binding_meV": 168, "hole_polaron_mass_m_e": 11, "mean_longitudinal_polar_phonon_meV": 41}, "structure": {"cell": {"a": 8.68, "c": 5.389}, "sites": [["Sr", "6h", 0.372, 0.0655, 0.25], ["Co", "2c", "1/3", "2/3", 0.25], ["C", "6h", 0.1492, 0.6957, 0.25], ["N", "6h", 0.0236, 0.7248, 0.25]], "relaxed_in": "r²SCAN", "starting_structure": "a calculated one from the Materials Project"}, "ground_state": {"method": "r²SCAN", "program": "dft", "energy_above_hull_meV_per_atom": 0, "magnetic_order": "none"}, "notes_on_the_results": {"notes": ["ε∞ is 5.50 and ε₀ is 11.9, and 1/ε∞ − 1/ε₀, as a mean over directions, is 0.0981. The longitudinal polar modes that screen most lie between 22 and 78 meV. One mean stands for them only roughly.", "Electrons, at Γ: the conductivity mass is 0.91, and α uses ⟨√m⟩² = 0.93. Summed over the polar modes, α is 1.81, and with a mean phonon of 41 meV the length √(ħ/2mω) is 10.0 Å. The polaron is bound by 75.5 meV, and its mass is 1.3.", "Holes, at H: the conductivity mass is 4.5, and α uses ⟨√m⟩² = 4.3, over 2 bands. Summed over the polar modes, α is 3.90, and with a mean phonon of 41 meV the length √(ħ/2mω) is 4.7 Å. The polaron is bound by 168 meV, and its mass is 11. The bands' mixing, which is left out, would make the polaron heavier. By direction and band, the masses run from about 2.1 to 8.7 or more, so one mass stands for them only roughly. So heavy a carrier, with so short a length, may really be a small polaron, which this model doesn't describe.", "With so narrow a calculated gap, ε∞ and a light band's mass can be far off, and the polarons' values with them."]}, "run_times": {"this_property": ["r²SCAN DFPT Γ-point phonons, permittivity and Born charges with their ground state (20 atoms, 45 k-points, 45-point k-mesh for the density and further k-points of its own for the field's response): 50 s on 16 vCPUs (AMD EPYC).", "r²SCAN single point with band energies, 2 runs (20 atoms, 45 k-points): 8 s (bands at 49 k-points) and 9 s (bands at 71 k-points) on 16 vCPUs (AMD EPYC).", "r²SCAN single point with band energies (20 atoms, 45 k-points, bands at 1 k-point): 9 s on 4 vCPUs (AMD EPYC).", "Together these used 18 vCPU-minutes."]}}